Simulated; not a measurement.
{"formula": "Sr2Mg3Al", "space_group": "R-3m", "property": "plasma frequency and Fermi velocity", "method": {"name": "r²SCAN", "program": "The DFT code and BoltzTraP2 26.3.1", "known_error": "In our tests on 28 metals, its plasma frequencies missed the measured ones by 13% in the median and were mostly too high, most of all in the magnets Fe and FeSn, at 1.7 and 2.6 times the measured."}, "notes": ["BoltzTraP2 interpolated the bands from 891 irreducible k-points. The sums over the Fermi surface are at 300 K, without spin–orbit coupling. The plasma frequency is Drude's, unscreened. All electrons are taken to have one mean free path λ, which isn't calculated. Correlations that make electrons heavier are left out."], "caution": "The crystal's structure or ground state is in some doubt; see the notes after the results.", "values": {"plasma_frequency_eV": 4.29, "rms_fermi_velocity_1e5_m_per_s": 5.56, "resistivity_times_mean_free_path_1e-16_ohm_m2": 15.8, "lowest_plasma_frequency_eV": 4.02, "highest_plasma_frequency_eV": 4.78, "resistivity_times_mean_free_path_along_best_axis_1e-16_ohm_m2": 13.6, "resistivity_times_mean_free_path_along_worst_axis_1e-16_ohm_m2": 17.1}, "structure": {"cell": {"a": 6.249, "c": 15.469}, "sites": [["Sr", "6c", 0, 0, 0.3726], ["Mg", "9d", 0.5, 0, 0.5], ["Al", "3a", 0, 0, 0]], "relaxed_in": "r²SCAN", "starting_structure": "a calculated one from the Alexandria database"}, "ground_state": {"method": "r²SCAN", "program": "dft", "energy_above_hull_meV_per_atom": 30, "magnetic_order": "none"}, "notes_on_the_results": {"notes": ["The plasma frequency is 4.02 eV in the ab plane and 4.78 along c, with a root mean square of 4.29. On their own k-mesh, these sums have 0.66 states per eV and atom at the Fermi level.", "The resistivity times λ is 17.1 × 10⁻¹⁶ Ω m² in the ab plane and 13.6 along c, with a harmonic mean of 15.8.", "The remaining notes are on the crystal's structure and ground state.", "Another structure of this formula, one from the Materials Project in space group P6_3/mmc, lies 9 meV per atom below the crystal."]}, "run_times": {"this_property": ["r²SCAN single point with band energies, 2 runs (6 atoms, 320 k-points): 13 s (bands at 49 k-points) and 13 s (bands at 146 k-points) on 4 vCPUs.", "r²SCAN single point with band energies, 5 runs (6 atoms, 320 k-points): from 8 s (bands at 344 k-points) to 11 s (bands at 320 k-points) on 16 vCPUs (AMD EPYC), summing to 51 s.", "BoltzTraP2, band interpolation and Boltzmann transport, 4 runs (6 atoms, 6 bands): from 5 s (49 irreducible k-points) to 12 s (891 irreducible k-points) on 4 vCPUs (AMD EPYC), summing to 35 s.", "Together these used 18 vCPU-minutes."]}}